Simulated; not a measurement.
{"formula": "Mg2ZnN2", "space_group": "I4/mmm", "property": "point defect", "of": {"defect": "Li on Zn's site"}, "method": {"name": "r²SCAN supercell at one k-point, searched from several starting structures in PBEsol, corrected for its size, and set against HSE06's band edges", "program": "VASP 6.6.1, with our DFT code for the band edges and the permittivity, and pydefect 0.10.1 for the correction", "known_error": "Twenty-four acceptors' levels were 0.26 eV from measured ones on average, and mostly too deep; formation energies were 0.5 eV off for Schottky and Frenkel pairs, nearly all in halides, and a like calculation of neutral oxygen vacancies was 0.8 eV off."}, "notes": ["Charges from +3 to −1 were calculated, in a supercell of 65 atoms whose images lie 10.0 Å apart. There, at one mean-value k-point, away from Γ, VASP relaxed 13 defect structures with PBEsol, and then, with r²SCAN, the best at each charge that the defect held. A relaxation stops, often at its first step in the second functional, once it is predicted to gain under 4 meV more in the first or 8 meV in the second, and that gain is counted. One that runs out of steps may have up to 50 meV left. The size correction (after Kumagai and Oba) uses a static permittivity of 11.7 to 12.7 by axis.", "Only the nearest neighbours are listed, so longer bonds may be left out."], "caution": "Some of these results are doubtful; see the notes after them.", "structure": {"cell": {"a": 3.128, "c": 12.132}, "sites": [["Mg", "4e", 0, 0, 0.3277], ["Zn", "2a", 0, 0, 0], ["N", "4e", 0, 0, 0.1504]], "relaxed_in": "r²SCAN", "starting_structure": "a calculated one, made by putting other elements into a structure from the Materials Project or the Crystallography Open Database and relaxing it with the learned potential PET-OMat"}, "values": {"host_band_gap_eV": 1.33, "stable_charges": null, "transition_levels": [{"charges": "+2/+1", "above_valence_band_eV": null, "below_conduction_band_eV": null}, {"charges": "+1/-1", "above_valence_band_eV": null, "below_conduction_band_eV": null}], "formation_energy_with_fermi_level_at_valence_band_top_eV": {"+2": 1.27, "+1": null, "-1": 2.28}, "formation_energy_with_fermi_level_in_mid_gap_eV": null, "growth_for_these_energies": {"chemical_potentials_from_elements_at_0_K_eV": {"Li": -0.93, "Zn": 0.0}, "in_equilibrium_with": ["the phases into which the crystal would decompose, in its place", "elemental Zn", "solid Mg₃N₂ from the Materials Project", "solid Mg₅Zn₄N₆ from our own calculations", "solid LiZn₁₃ from the Materials Project"]}, "unpaired_electrons": {"+2": 1, "+1": 0, "-1": 0}}, "ground_state": {"method": "r²SCAN", "program": "our DFT code", "energy_above_hull_meV_per_atom": 62, "magnetic_order": "none"}, "notes_on_the_results": {"notes": ["Aligned by the mean electrostatic potential, HSE06's valence-band top lies 0.57 eV below r²SCAN's, and its conduction-band bottom 0.01 eV above r²SCAN's, whose gap is 0.75 eV with the supercell's settings. Unless it is said below, a deep level stays put while those edges move, so its depth changes by that edge's shift.", "At a charge of −1, it has 2 N at 1.86 Å, where Zn had 2 N at 1.82 Å. At a charge of +2, with one unpaired electron and 67% of the atoms' spin on two N, it has 2 N at 1.89 Å, where Zn had 2 N at 1.82 Å, and lies 0.3 Å off the site, and one N atom has moved 1.7 Å off its site, and two N have formed a bond of 1.46 Å.", "At a charge of +1 it or the atoms near it can rearrange, but the best such structure that was found misses being stable by 0.15 eV where it comes nearest: it has 2 N at 1.88 to 1.91 Å, where Zn had 2 N at 1.82 Å, and one N atom has moved 0.8 Å off its site.", "By these energies the crystal can't form from N₂ at 1000 K and 1 bar (−1.03 eV for N), so, of the growths that its competing phases allow, the one that needs the least of that gas is taken, whether or not it is the best. These energies put the crystal 45 meV per atom above its competing phases of other formulas, so it is taken as level with them, which narrows the chemical potentials' range or fixes them.", "The closed shell at a charge of +1 came out unstable beside a stable open one, from whose structure it wasn't started. So a lower form or spin of it may have been missed, and its energy and levels aren't settled. That charge may be the lowest in mid-gap, so the energy there isn't settled.", "These numbers aren't settled, and are only for information. The charges that came out stable are +2 and −1. With the Fermi level at the valence-band top, the formation energy came out at 1.76 eV at a charge of +1. Counted from the valence-band top, the runs put the level (+2/−1) at 0.34 eV. In mid-gap the formation energy came out at 1.62 eV.", "With the Fermi level at the valence-band top, the formation energy is 3.00 eV at a charge of +3. By these runs that charge is never stable, and in a larger cell the defect may not keep it.", "The remaining notes are on the crystal's structure and ground state.", "The crystal lies 62 meV per atom above another structure of this formula, one from our own calculations in space group I4/mmm too but with its atoms arranged differently.", "At its size, the gap in r²SCAN is typically 20 to 40% too narrow, by our tests, and can be under half the real one."]}, "run_times": {"this_property": ["Our DFT code, r²SCAN single point (5 atoms, 144 k-points): 3 s on 4 vCPUs (Intel Xeon Platinum 8488C).", "Our DFT code, HSE06 single point with band energies (5 atoms, 243 k-points, bands at 2 k-points): 17 s on 16 vCPUs (Intel Xeon).", "Our DFT code, r²SCAN single point with band energies (5 atoms, 486 k-points, bands at 4 k-points): 3 s on 4 vCPUs (Intel Xeon 6975P-C).", "Our DFT code, r²SCAN DFPT Γ-point phonons, permittivity and Born charges with their ground state (5 atoms, 400 k-points, further k-points of its own for the field's response): 14 s on 16 vCPUs (AMD EPYC).", "pydefect, finite-size charge corrections, 14 runs: 1 to 4 s each on 4 vCPUs (AMD EPYC), summing to 32 s.", "Its runs, timed or not, include those on the perfect crystal, and any on an element, but not those behind its hull of competing phases."]}}